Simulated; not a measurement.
{"formula": "Rb3Cr2NpSe6", "space_group": "C2/m", "property": "orbital make-up of the electronic states", "method": {"name": "r²SCAN+rVV10, with Löwdin's projections of the states", "program": "our DFT code", "known_error": "In our tests on 61 crystals, our DFT code and VASP agreed within 0.05 eV on a centre and 1 point on a share nine times in ten, but another choice of orbitals often changes a share by 10 to 60% of itself, and typically moves a centre by 0.1 eV, or by 0.3 for an early metal's d and 0.7 for a metal's p."}, "notes": ["Our DFT code projects the states on free atoms' orbitals, made orthogonal by Löwdin's method, and our own script averages over energy, so counts and shares are approximate.", "A shell's centre is the mean energy of the middle 80% of its filled states, over all its element's atoms, and its marks are the means around their 10% and 90% points. Its count includes its share of the bonds, so a formally empty shell has one too.", "Energies are from the valence-band top, and states are counted down to −12 eV, or −17 for Rb 4p, Cr 3d, Np 6d and Se 4p. A shell may have gaps between its marks, so its centre is a mean and needn't be a level. Weight in a distant band can pull a mark far out, and the centre too.", "In reality the 5f states of Np are much changed by spin–orbit coupling and by correlation, which are left out, so their figures are only a rough guide.", "The shares of the highest filled and the lowest empty state are means over any states that are degenerate with them. Those within 0.3 eV can differ, since a flatter band nearby can outweigh that state.", "The rest of the states lies in shells that aren't named, such as most elements' outer s, or in no orbital, as between the atoms. Most metals' empty p shells aren't projected on, so their neighbours' counts and shares take in part of that weight.", "The d shell of Np is wide enough to take in part of the neighbours' states, so its weight in the filled states can be too high.", "These states are calculated without spin–orbit coupling, which would split Rb 4p and Se 4p.", "The remaining notes are on the crystal's structure and ground state.", "A partly filled 5f shell has several states in r²SCAN, and a calculation can end in one that is up to 0.1 eV per atom above the lowest, with another gap and another ranking of the magnetic orders.", "The ground state's moments on neptunium are the spins alone, without the orbital moments that spin–orbit coupling brings. The real moments on neptunium, and their order, may be quite different, or they may vanish.", "r²SCAN puts the filled 5f levels of neptunium too high and the empty ones too low, so the real gap may be much wider than r²SCAN's.", "With spin–orbit coupling a gap in r²SCAN+rVV10 is usually too narrow, so it needn't be nearer the real one than the gap without.", "r²SCAN+rVV10 can choose the wrong magnetic order, or give one to a crystal that really has none."], "caution": "The crystal's structure or ground state is in some doubt; see the notes after the results.", "values": {"filled_shells": {"Rb 4p": {"electrons_per_atom": 6.0, "centre_eV": -12.11, "lower_mark_eV": -12.8, "upper_mark_eV": -11.8}, "Cr 3d": {"electrons_per_atom": 4.7, "centre_eV": -2.63, "lower_mark_eV": -4.3, "upper_mark_eV": -1.6}, "Np 6d": {"electrons_per_atom": 2.0, "centre_eV": null, "lower_mark_eV": null, "upper_mark_eV": -2.0}, "Np 5f": {"electrons_per_atom": 4.2, "centre_eV": -0.57, "lower_mark_eV": -2.0, "upper_mark_eV": -0.1}, "Se 4p": {"electrons_per_atom": 4.8, "centre_eV": -2.93, "lower_mark_eV": -4.4, "upper_mark_eV": -1.6}}, "shares_within_0.3_eV_of_the_valence_band_top_percent": {"Np 5f": 72, "Se 4p": 18, "Cr 3d": 6, "the rest": 4}, "shares_within_0.3_eV_of_the_conduction_band_bottom_percent": {"Cr 3d": 47, "Se 4p": 31, "Np 5f": 9, "Np 6d": 3, "the rest": 10}, "shares_of_the_highest_filled_state_percent": {"Np 5f": 78, "Se 4p": 19, "the rest": 3}, "shares_of_the_lowest_empty_state_percent": {"Cr 3d": 57, "Se 4p": 29, "Np 6d": 5, "the rest": 9}, "other_spins_edge_below_the_valence_band_top_eV": 1.1, "other_spins_edge_above_the_conduction_band_bottom_eV": 0.7, "top_and_bottom_have_opposite_spins": false}, "structure": {"cell": {"a": 6.866, "b": 11.885, "c": 8.203, "beta": 106.35}, "sites": [["Rb", "2a", 0, 0, 0], ["Rb", "4g", 0, 0.3425, 0], ["Cr", "4h", 0, 0.167, 0.5], ["Np", "2d", 0, 0.5, 0.5], ["Se", "4i", 0.1981, 0, 0.6824], ["Se", "8j", 0.2438, 0.3184, 0.6858]], "relaxed_in": "r²SCAN+rVV10", "starting_structure": "a calculated one from the Alexandria database"}, "ground_state": {"method": "r²SCAN+rVV10", "program": "our DFT code", "energy_above_hull_meV_per_atom": 44, "magnetic_order": "ferromagnetic", "kind_of_order_is_decided_in_this_method": false}, "notes_on_the_results": {"notes": ["Part of Np 6d lies far down, among the s bands, which pull its lower mark down to −13.2 eV, and can pull its centre too, which comes out at −4.74 eV, so neither is given as a value.", "The highest energy at which Rb 4p holds most of the states is −11.57 eV, and the next band begins 6.30 eV above that.", "The remaining notes are on the crystal's structure and ground state.", "The magnetic order is undecided, since the lowest states are too close to rank with confidence.", "The gap depends on the order: in r²SCAN+rVV10 and on the same k-points, another state, with opposed spins and no net moment, has a gap that is 0.12 eV wider."]}, "run_times": {"this_property": ["Our DFT code, r²SCAN+rVV10 single point with density of states (12 atoms, 100 k-points, 700-point k-mesh for the density of states, spin-polarised): 2.2 min on 16 vCPUs (Intel Xeon)."]}}